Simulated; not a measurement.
{"formula": "C5H5N2NaO4", "space_group": "P-1", "property": "dielectric response", "method": {"name": "r²SCAN perturbation theory for the field, and r²SCAN+rVV10 finite displacements for the vibrations, at 0 K", "program": "dft"}, "notes": ["Harmonic stretches of bonds to H lie several per cent above the real ones.", "Any group that turns in the real crystal, and would add to the static permittivity, is held here in one orientation.", "The indices and the reflectance, at normal incidence, hold well below the gap and above the vibrations, and the polarisability is by Clausius and Mossotti's relation. A single permittivity is a mean over directions, and the single index and the reflectance follow from the mean electronic permittivity. The principal indices are listed lowest first, and the birefringence is their spread.", "Tensors have x along a and y in the plane of a and b, and a Born tensor is that of the atom at its site's listed position, with a row for each direction of the field. An element's sites are numbered in the structure's order.", "The listed frequencies are harmonic, at Γ and transverse, with each degenerate set given once. Stability away from Γ wasn't calculated.", "The remaining notes are on the crystal's structure and ground state.", "The gap in r²SCAN+rVV10 is typically 20 to 30% too narrow, by our tests."], "structure": {"cell": {"a": 3.508, "b": 10.077, "c": 10.629, "alpha": 108.53, "beta": 99.58, "gamma": 94.17}, "sites": [["Na", "2i", 0.2467, 0.1107, 0.4249], ["C", "2i", 0.3902, 0.2204, 0.163], ["C", "2i", 0.4081, 0.1719, 0.8702], ["C", "2i", 0.4338, 0.7071, 0.0247], ["C", "2i", 0.4417, 0.6819, 0.8878], ["C", "2i", 0.4395, 0.1669, 0.7379], ["O", "2i", 0.0896, 0.4627, 0.8227], ["O", "2i", 0.1829, 0.719, 0.513], ["O", "2i", 0.2752, 0.5356, 0.6678], ["O", "2i", 0.306, 0.0643, 0.6321], ["N", "2i", 0.2532, 0.1399, 0.2055], ["N", "2i", 0.2606, 0.5548, 0.7899], ["H", "2i", 0.0461, 0.6417, 0.4327], ["H", "2i", 0.2403, 0.6709, 0.5789], ["H", "2i", 0.2589, 0.0812, 0.8843], ["H", "2i", 0.2863, 0.6208, 0.0464], ["H", "2i", 0.4054, 0.738, 0.2703]], "relaxed_in": "r²SCAN+rVV10", "starting_structure": "a measured one from the Crystallography Open Database"}, "values": {"static_permittivity": 4.76, "electronic_permittivity": 2.88, "ionic_permittivity": 1.88, "refractive_index": 1.7, "principal_refractive_indices": [1.426, 1.706, 1.927], "birefringence": 0.501, "reflectance_below_the_gap": 0.067, "electronic_polarisability_Å3_per_formula_unit": 16.0, "static_permittivity_tensor": [[3.7, 0.54, 0.06], [0.54, 4.39, 0.77], [0.06, 0.77, 6.2]], "electronic_permittivity_tensor": [[2.22, 0.36, -0.03], [0.36, 2.8, 0.27], [-0.03, 0.27, 3.63]], "born_charges_e": [{"site": "Na", "mean": 1.36, "tensor": [[1.04, 0.08, -0.07], [0.01, 1.27, 0.04], [-0.03, 0.22, 1.77]]}, {"site": "C1", "mean": 0.57, "tensor": [[0.61, 0.38, -0.12], [0.4, 0.92, -0.29], [-0.18, -0.46, 0.17]]}, {"site": "C2", "mean": -0.82, "tensor": [[-0.2, 0.13, 0.03], [0.2, -0.07, -0.45], [0.19, -0.12, -2.18]]}, {"site": "C3", "mean": 0.62, "tensor": [[0, -0.09, -0.11], [-0.07, -0.02, 0.28], [-0.04, 0.44, 1.88]]}, {"site": "C4", "mean": -0.88, "tensor": [[-0.27, -0.3, -0.08], [-0.35, -0.7, -0.52], [0.02, -0.37, -1.68]]}, {"site": "C5", "mean": 1.6, "tensor": [[0.33, 0.29, -0.01], [0.26, 0.91, 0.87], [-0.1, 0.56, 3.55]]}, {"site": "O1", "mean": -1.09, "tensor": [[-0.82, -0.74, 0.12], [-0.8, -1.86, 0.24], [-0.06, -0.22, -0.57]]}, {"site": "O2", "mean": -1.16, "tensor": [[-0.87, -0.01, -0.03], [-0.02, -0.79, -0.07], [-0.12, 0.03, -1.81]]}, {"site": "O3", "mean": -1.3, "tensor": [[-0.46, -0.13, 0.02], [-0.18, -0.7, -0.22], [0.12, 0.11, -2.73]]}, {"site": "O4", "mean": -1.69, "tensor": [[-0.66, -0.16, -0.05], [-0.15, -1.27, -0.73], [-0.28, -1.27, -3.14]]}, {"site": "N1", "mean": -0.75, "tensor": [[-0.71, -0.25, 0.07], [-0.24, -0.99, 0.16], [0.1, 0.22, -0.56]]}, {"site": "N2", "mean": 2.0, "tensor": [[0.76, 0.92, 0.02], [1.03, 2.2, 0.55], [0.09, 0.99, 3.05]]}, {"site": "H1", "mean": 0.65, "tensor": [[0.41, 0.08, 0.11], [0.12, 0.46, 0.3], [0.25, 0.43, 1.08]]}, {"site": "H2", "mean": 0.57, "tensor": [[0.35, -0.05, 0.01], [-0.04, 0.38, -0.17], [0.04, -0.55, 0.99]]}, {"site": "H3", "mean": 0.12, "tensor": [[0.19, -0.05, 0.06], [-0.08, 0.15, 0.09], [0.03, 0.04, 0.02]]}, {"site": "H4", "mean": 0.16, "tensor": [[0.21, 0, -0.02], [0.01, 0.19, -0.07], [0, 0, 0.08]]}, {"site": "H5", "mean": 0.04, "tensor": [[0.1, -0.09, 0.02], [-0.09, -0.08, 0.01], [-0.02, -0.04, 0.09]]}], "infrared_active_frequencies_cm-1": [56, 81, 95, 108, 130, 137, 167, 183, 197, 204, 211, 228, 232, 260, 272, 330, 386, 415, 471, 494, 557, 569, 573, 611, 652, 738, 767, 855, 876, 980, 1041, 1121, 1219, 1291, 1300, 1348, 1386, 1415, 1466, 1619, 1626, 1679, 2272, 2985, 3164, 3170, 3573, 3612], "permittivity_that_each_adds": [0.15, 0.13, 0.05, 0.14, 0.16, 0.07, 0.05, 0.1, 0.06, 0.16, 0.1, 0.09, 0.05, 0.0, 0.06, 0.03, 0.01, 0.01, 0.02, 0.02, 0.03, 0.01, 0.0, 0.01, 0.06, 0.01, 0.01, 0.01, 0.0, 0.01, 0.0, 0.0, 0.05, 0.02, 0.0, 0.06, 0.04, 0.0, 0.02, 0.0, 0.05, 0.0, 0.0, 0.0, 0.0, 0.0, 0.0, 0.02], "other_optical_frequencies_cm-1": [57, 72, 75, 84, 91, 99, 116, 130, 148, 161, 169, 178, 214, 218, 225, 231, 260, 276, 324, 382, 417, 477, 480, 563, 570, 574, 611, 646, 739, 763, 858, 878, 982, 1042, 1118, 1213, 1291, 1305, 1364, 1381, 1427, 1470, 1615, 1652, 1700, 2272, 2985, 3163, 3170, 3573, 3593], "highest_polar_longitudinal_frequency_cm-1": 3640}, "ground_state": {"method": "r²SCAN+rVV10", "program": "dft", "energy_above_hull_meV_per_atom": 417, "magnetic_order": "none"}, "notes_on_the_results": {"notes": ["Light that passes straight through the layers has indices of 1.466 and 1.824, which differ by 0.358.", "For a field straight across the layers the static permittivity is 5.08. Of the 1.88 that the ions add to the mean permittivity, 0.16 comes from the vibration at 204 cm⁻¹ (kinetic energy 36% N, 27% Na and 25% O) and 0.16 from that at 130 cm⁻¹ (41% O, 26% C and 20% Na). The lowest vibration that adds 0.1 or more is at 56 cm⁻¹ (50% O, 25% Na, 13% C and 10% N), and adds 0.15. The polar vibrations' mean frequency, weighted by what each adds and taken over inverse squares, is 128 cm⁻¹.", "The lowest optical vibration's kinetic energy is 50% O, 25% Na, 13% C and 10% N, and the highest one's 93% H.", "The structure's symmetry forbids piezoelectricity."], "on_the_method": {"known_error": "In our tests against measurements, in r²SCAN, electronic permittivities of main-group and closed-shell compounds were typically 4% too high (65 crystals), and static ones under 20 were 4% off (85, mostly measured at room temperature), but no tested crystal was molecular or hydrogen-bonded."}}, "run_times": {"this_property": ["r²SCAN+rVV10 finite-difference Γ-point phonons with their ground state (34 atoms, 48 k-points): 14 min on 16 vCPUs (Intel Xeon).", "r²SCAN DFPT permittivity and Born charges with their ground state (34 atoms, 48 k-points, further k-points of its own for the field's response): 25 s on 16 vCPUs (Intel Xeon).", "Together these used 4.0 vCPU-hours."]}}